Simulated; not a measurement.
{"property": "migration barrier of a dopant or an impurity", "host": "Ir", "host_structure": "fcc", "guest": "Cu", "defect": "Cu on a site of Ir, paired with a vacancy of Ir", "definition": "The highest point of the lowest path that was found on which the guest can travel without end in at least one direction, counted from the defect's lowest form (a form is a relaxed local minimum). As for diffusion in equilibrium, the path needn't pass through that form, though a guest that starts there has to get out of it first. Only paths on which the vacancy stays within 3.9 Å of the guest's site count, so the path has any way that the vacancy needs round the guest as well as their exchange. It leaves out the energy to form the vacancy.", "method": "Plane-wave PAW DFT in our DFT code, on the host's r²SCAN lattice, with the supercell fixed and all atoms free. Forms were relaxed from many starts and joined by climbing-image elastic bands, in r²SCAN at 420 eV, in 108 sites with 2×2×2 k-points. In all it took 7 relaxations and 8 bands in r²SCAN. r²SCAN's barrier is from single points on the deciding structures, at 520 eV with 4×4×4 k-points. It has no spin polarisation. There is no zero-point, thermal, spin–orbit or added dispersion term.", "known_errors": "r²SCAN missed 10 measured activation energies of solutes in Cu and Al by 0.23 eV on average (at worst 0.56 too low). No other host was checked. The search can miss a lower form or path. A second one, with other random starts and twice the effort, moved 3 of 97 barriers by over 0.1 eV. VASP, on the same structures, came within 0.02 eV of 18 r²SCAN barriers of closed-shell defects in hosts with a gap, on average, and 0.11 at worst.", "migration_barrier_eV": {"r2SCAN": 2.29}, "r2SCAN_barrier_is_for_travel": "in all three dimensions", "highest_hop_in_which_the_guest_moves": {"top_over_the_lowest_form_eV": {"r2SCAN": 0.78}, "top_over_its_own_lower_end_in_r2SCAN_as_relaxed_eV": 0.96}, "diffusion_by_thermal_vacancies": {"about": "The activation energy is the formation energy, less the binding (positive if they attract), plus the migration barrier, all in r²SCAN.", "r2SCAN_vacancy_formation_eV": 1.58, "r2SCAN_binding_of_the_lowest_pair_eV": -0.08, "r2SCAN_activation_energy_eV": 3.96}, "directions": {"about": "These are r²SCAN's as relaxed, and those by extent count from form A. Directions and planes are in the conventional cell, and stand for their equivalents, which together may span more dimensions than one path does. All but the lowest had a lighter search, and so are upper bounds.", "r2SCAN_barriers_by_extent_of_travel_eV": {"in all three dimensions": 2.46}}, "path": {"about": "Structures and energies here are r²SCAN's as relaxed, before the final single points, and energies count from form A. A letter stands for all of a form's copies by symmetry, and a hop may be taken either way. Up to five of the lowest forms are listed, with those on the path. Other atoms than those named may lie well off their sites.", "forms": {"A": {"r2SCAN_energy_eV": 0.0, "is": "Cu on a site of Ir, with a site of Ir empty 2.7 Å from its own. Nearest to the guest are 11 Ir at 2.68 to 2.79 Å."}, "B": {"r2SCAN_energy_eV": 0.1, "is": "Cu on a site of Ir, with a site of Ir empty 3.8 Å from its own. Nearest to the guest are 12 Ir at 2.71 to 2.73 Å."}}, "hops": [{"hop": 1, "between": ["A", "A"], "largest_moves": "Ir by 2.7 Å", "r2SCAN_energies_along_it_eV": [0.0, 0.5, 1.93, 2.46, 2.12, 1.24, 0.5, 0.0], "is_the_highest": true}, {"hop": 2, "between": ["A", "A"], "largest_moves": "Cu by 2.6 Å", "r2SCAN_energies_along_it_eV": [0.0, 0.28, 0.8, 0.96, 0.78, 0.31, 0.0]}], "a_sequence_of_hops_that_repeats": [1, 2], "at_the_highest_saddle": "Nearest to the guest are 11 Ir at 2.43 to 2.86 Å."}, "r2SCAN_as_relaxed_by_sites_in_the_supercell_eV": {"108": 2.46}, "structures": {"about": "The cells are the host's r²SCAN ones. The atoms are those within 4.5 Å of the guest, in Å from it, as r²SCAN relaxed them. The saddle needn't lie beside the lowest form.", "space_group": "Fm-3m (225)", "conventional_cell_ang": [[3.844, 0.0, 0.0], [0.0, 3.844, 0.0], [0.0, 0.0, 3.844]], "supercell_ang": [[0.0, 0.0, 11.533], [11.533, 0.0, 0.0], [0.0, 11.533, 0.0]], "lowest_form": ["Cu 0.00 0.00 0.00", "Ir 1.87 -0.04 1.91", "Ir 1.87 -0.04 -1.91", "Ir -0.04 1.87 1.91", "Ir -0.04 1.87 -1.91", "Ir 1.87 -1.95 0.00", "Ir -1.95 1.87 0.00", "Ir -0.06 -1.97 1.91", "Ir -1.97 -0.05 1.91", "Ir -0.06 -1.97 -1.91", "Ir -1.97 -0.05 -1.91", "Ir -1.97 -1.97 0.00", "Ir 3.75 -0.03 0.00", "Ir -0.03 3.75 0.00", "Ir -0.06 -0.05 3.83", "Ir -0.06 -0.05 -3.83", "Ir -0.05 -3.89 0.00", "Ir -3.89 -0.05 0.00"], "highest_saddle": ["Cu 0.00 0.00 0.00", "Ir 2.02 0.95 0.95", "Ir -1.76 0.07 -1.87", "Ir -1.76 -1.87 0.07", "Ir 0.18 -1.86 -1.86", "Ir -1.73 0.06 2.01", "Ir -1.73 2.01 0.06", "Ir 2.11 0.13 -1.74", "Ir 2.11 -1.74 0.13", "Ir 0.20 2.01 -1.84", "Ir 0.20 -1.84 2.01", "Ir 0.09 2.02 2.02", "Ir -3.64 0.07 0.07", "Ir 0.20 0.07 -3.75", "Ir 0.20 -3.75 0.07", "Ir 0.19 3.90 0.06", "Ir 0.19 0.06 3.90", "Ir 4.15 0.04 0.04", "Ir -3.65 -1.86 -1.86"]}, "warnings_in_any_run_including_those_set_aside": {"cutoff_below_recommended": "The cutoff of 420 eV is below the recommended 500 eV."}, "run_times": ["a stretch of the search, which is many r²SCAN relaxations and elastic bands, in our DFT code, 2 runs (107 atoms): 1,735 to 6,560 s each on 16 vCPUs (AMD EPYC).", "r²SCAN single point, at the higher cutoff and on the finer mesh, in our DFT code, 4 runs (107 atoms): 458 to 525 s each on 16 vCPUs (AMD EPYC).", "r²SCAN relaxation and single point of a cell without the pair, in our DFT code, 3 runs (107 to 108 atoms): 458 to 623 s each on 16 vCPUs (AMD EPYC)."]}